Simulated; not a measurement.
{"series": "Core levels of the products of the adsorption of SiH3Cl on Ru(0001)", "what_changes": "how the surface is ended", "about": "These values are gathered from the members' own records, and the series may have further members that aren't given here. A pair of members is compared in the methods that have both. The methods disagree on it if two put it in opposite orders, each by more than any stated margin, and it's otherwise too close to tell if one is within that margin. Signs are counted likewise. A percentage is null where the mean size is within the margin. Agreement between methods doesn't show that they're right.", "quantities": [{"quantity": "Si 2p3/2 binding energy from the Fermi level, in eV", "methods_and_checks": ["Plane-wave PAW DFT in VASP 6.6.1, as the difference of total energies with and without a core hole, corrected on a surface for the hole's periodic images. Each functional takes the same structure, which r²SCAN+rVV10 in our DFT code relaxed, mostly from a learned potential's proposal. Each element's binding energies are tied to one measured line, so the functionals' agreement on their size shows little, and it's their changes between members that test them. The runs have a frozen core, and on our test molecules r²SCAN's 2p shifts of Al, Si, P and S were on average 6 to 7% larger than all-electron PySCF's, by up to 0.6 eV, and some metals' were off by as large a share or more. A small shift whose initial- and final-state parts nearly cancel can be off by a larger one. A member with unlike atoms of an element gives the sort that its note names. Unless the quantity names an element, that atom can be of another element from one member to the next, as the one that binds comes first. Outside metals each face has its own zero, its vacuum level, so a change of binding energy between faces includes that of their potentials, and spectra wouldn't show it as it stands. Members can differ in their site and coverage, and their own records have the known errors."], "members": [{"member": "bare Ru(0001)", "note": "2p3/2 of Si in ClSi, bonded to Cl, and to 3 Ru of the surface; its sort is unchecked against measurements", "r²SCAN": 99.77, "RPBE": 99.79, "PBEsol": 99.87}, {"member": "Ru(0001), with a quarter layer of O in hcp hollows (2×2)", "note": "2p3/2 of Si in ClHSi, bonded to H and Cl, and to O and 2 Ru of the surface; its sort is unchecked against measurements", "r²SCAN": 100.31, "RPBE": 100.32, "PBEsol": 100.33}], "agreement": {"margin": 0.1, "all methods": {"on_each_member's_sign": {"agree": 2, "disagree": 0}, "on_each_pair's_order": {"agree": 1, "disagree": 0}}, "RPBE against r²SCAN": {"on_each_member's_sign": {"agree": 2, "disagree": 0}, "on_each_pair's_order": {"agree": 1, "disagree": 0}, "mean_difference": 0.015, "mean_absolute_difference_as_percent_of_the_mean_size": 0.0, "mean_absolute_difference_in_changes_between_members_as_percent_of_their_mean_size": 1.9}, "PBEsol against r²SCAN": {"on_each_member's_sign": {"agree": 2, "disagree": 0}, "on_each_pair's_order": {"agree": 1, "disagree": 0}, "mean_difference": 0.06, "mean_absolute_difference_as_percent_of_the_mean_size": 0.1, "mean_absolute_difference_in_changes_between_members_as_percent_of_their_mean_size": 14.8}}}, {"quantity": "shift from free SiH3Cl's Si bonded to 3 H and Cl, in eV", "methods_and_checks": ["Plane-wave PAW DFT in VASP 6.6.1, as the difference of total energies with and without a core hole, corrected on a surface for the hole's periodic images. Each functional takes the same structure, which r²SCAN+rVV10 in our DFT code relaxed, mostly from a learned potential's proposal. Each element's binding energies are tied to one measured line, so the functionals' agreement on their size shows little, and it's their changes between members that test them. The runs have a frozen core, and on our test molecules r²SCAN's 2p shifts of Al, Si, P and S were on average 6 to 7% larger than all-electron PySCF's, by up to 0.6 eV, and some metals' were off by as large a share or more. A small shift whose initial- and final-state parts nearly cancel can be off by a larger one. A member with unlike atoms of an element gives the sort that its note names. Unless the quantity names an element, that atom can be of another element from one member to the next, as the one that binds comes first. Outside metals each face has its own zero, its vacuum level, so a change of binding energy between faces includes that of their potentials, and spectra wouldn't show it as it stands. Members can differ in their site and coverage, and their own records have the known errors."], "members": [{"member": "bare Ru(0001)", "note": "2p3/2 of Si in ClSi, bonded to Cl, and to 3 Ru of the surface; counted from free SiH3Cl's Si bonded to 3 H and Cl; its sort is unchecked against measurements", "r²SCAN": -3.24, "RPBE": -3.32, "PBEsol": -2.95}, {"member": "Ru(0001), with a quarter layer of O in hcp hollows (2×2)", "note": "2p3/2 of Si in ClHSi, bonded to H and Cl, and to O and 2 Ru of the surface; counted from free SiH3Cl's Si bonded to 3 H and Cl; its sort is unchecked against measurements", "r²SCAN": -2.53, "RPBE": -2.63, "PBEsol": -2.36}], "agreement": {"margin": 0.1, "all methods": {"on_each_member's_sign": {"agree": 2, "disagree": 0}, "on_each_pair's_order": {"agree": 1, "disagree": 0}}, "RPBE against r²SCAN": {"on_each_member's_sign": {"agree": 2, "disagree": 0}, "on_each_pair's_order": {"agree": 1, "disagree": 0}, "mean_difference": -0.09, "mean_absolute_difference_as_percent_of_the_mean_size": 3.1, "mean_absolute_difference_in_changes_between_members_as_percent_of_their_mean_size": 2.8}, "PBEsol against r²SCAN": {"on_each_member's_sign": {"agree": 2, "disagree": 0}, "on_each_pair's_order": {"agree": 1, "disagree": 0}, "mean_difference": 0.23, "mean_absolute_difference_as_percent_of_the_mean_size": 8.0, "mean_absolute_difference_in_changes_between_members_as_percent_of_their_mean_size": 16.9}}}, {"quantity": "Cl 2p3/2 binding energy from the Fermi level, in eV", "methods_and_checks": ["Plane-wave PAW DFT in VASP 6.6.1, as the difference of total energies with and without a core hole, corrected on a surface for the hole's periodic images. Each functional takes the same structure, which r²SCAN+rVV10 in our DFT code relaxed, mostly from a learned potential's proposal. Each element's binding energies are tied to one measured line, so the functionals' agreement on their size shows little, and it's their changes between members that test them. The runs have a frozen core, and on our test molecules r²SCAN's 2p shifts of Al, Si, P and S were on average 6 to 7% larger than all-electron PySCF's, by up to 0.6 eV, and some metals' were off by as large a share or more. A small shift whose initial- and final-state parts nearly cancel can be off by a larger one. A member with unlike atoms of an element gives the sort that its note names. Unless the quantity names an element, that atom can be of another element from one member to the next, as the one that binds comes first. Outside metals each face has its own zero, its vacuum level, so a change of binding energy between faces includes that of their potentials, and spectra wouldn't show it as it stands. Members can differ in their site and coverage, and their own records have the known errors."], "members": [{"member": "bare Ru(0001)", "note": "2p3/2 of Cl in ClSi, bonded to Si; its sort is unchecked against measurements", "r²SCAN": 199.14, "RPBE": 199.16, "PBEsol": 199.12}, {"member": "Ru(0001), with a quarter layer of O in hcp hollows (2×2)", "note": "2p3/2 of Cl in ClHSi, bonded to Si, and to Ru of the surface; its sort is unchecked against measurements", "r²SCAN": 198.94, "RPBE": 198.98, "PBEsol": 198.99}], "agreement": {"margin": 0.1, "all methods": {"on_each_member's_sign": {"agree": 2, "disagree": 0}, "on_each_pair's_order": {"agree": 1, "disagree": 0}}, "RPBE against r²SCAN": {"on_each_member's_sign": {"agree": 2, "disagree": 0}, "on_each_pair's_order": {"agree": 1, "disagree": 0}, "mean_difference": 0.03, "mean_absolute_difference_as_percent_of_the_mean_size": 0.0, "mean_absolute_difference_in_changes_between_members_as_percent_of_their_mean_size": 10.0}, "PBEsol against r²SCAN": {"on_each_member's_sign": {"agree": 2, "disagree": 0}, "on_each_pair's_order": {"agree": 1, "disagree": 0}, "mean_difference": 0.015, "mean_absolute_difference_as_percent_of_the_mean_size": 0.0, "mean_absolute_difference_in_changes_between_members_as_percent_of_their_mean_size": 35.0}}}, {"quantity": "shift from free SiH3Cl's Cl bonded to Si, in eV", "methods_and_checks": ["Plane-wave PAW DFT in VASP 6.6.1, as the difference of total energies with and without a core hole, corrected on a surface for the hole's periodic images. Each functional takes the same structure, which r²SCAN+rVV10 in our DFT code relaxed, mostly from a learned potential's proposal. Each element's binding energies are tied to one measured line, so the functionals' agreement on their size shows little, and it's their changes between members that test them. The runs have a frozen core, and on our test molecules r²SCAN's 2p shifts of Al, Si, P and S were on average 6 to 7% larger than all-electron PySCF's, by up to 0.6 eV, and some metals' were off by as large a share or more. A small shift whose initial- and final-state parts nearly cancel can be off by a larger one. A member with unlike atoms of an element gives the sort that its note names. Unless the quantity names an element, that atom can be of another element from one member to the next, as the one that binds comes first. Outside metals each face has its own zero, its vacuum level, so a change of binding energy between faces includes that of their potentials, and spectra wouldn't show it as it stands. Members can differ in their site and coverage, and their own records have the known errors."], "members": [{"member": "bare Ru(0001)", "note": "2p3/2 of Cl in ClSi, bonded to Si; counted from free SiH3Cl's Cl bonded to Si; its sort is unchecked against measurements", "r²SCAN": -2.07, "RPBE": -2.19, "PBEsol": -1.99}, {"member": "Ru(0001), with a quarter layer of O in hcp hollows (2×2)", "note": "2p3/2 of Cl in ClHSi, bonded to Si, and to Ru of the surface; counted from free SiH3Cl's Cl bonded to Si; its sort is unchecked against measurements", "r²SCAN": -2.11, "RPBE": -2.22, "PBEsol": -1.99}], "agreement": {"margin": 0.1, "all methods": {"on_each_member's_sign": {"agree": 2, "disagree": 0}, "on_each_pair's_order": {"agree": 0, "disagree": 0, "too_close_to_tell": 1}}, "RPBE against r²SCAN": {"on_each_member's_sign": {"agree": 2, "disagree": 0}, "on_each_pair's_order": {"agree": 0, "disagree": 0, "too_close_to_tell": 1}, "mean_difference": -0.115, "mean_absolute_difference_as_percent_of_the_mean_size": 5.5, "mean_absolute_difference_in_changes_between_members_as_percent_of_their_mean_size": null}, "PBEsol against r²SCAN": {"on_each_member's_sign": {"agree": 2, "disagree": 0}, "on_each_pair's_order": {"agree": 0, "disagree": 0, "too_close_to_tell": 1}, "mean_difference": 0.1, "mean_absolute_difference_as_percent_of_the_mean_size": 4.8, "mean_absolute_difference_in_changes_between_members_as_percent_of_their_mean_size": null}}}, {"quantity": "shift from the substrate's own line, of a surface atom that the species has changed, in eV", "methods_and_checks": ["Plane-wave PAW DFT in VASP 6.6.1, as the difference of total energies with and without a core hole, corrected on a surface for the hole's periodic images. Each functional takes the same structure, which r²SCAN+rVV10 in our DFT code relaxed, mostly from a learned potential's proposal. Each element's binding energies are tied to one measured line, so the functionals' agreement on their size shows little, and it's their changes between members that test them. The runs have a frozen core, and on our test molecules r²SCAN's 2p shifts of Al, Si, P and S were on average 6 to 7% larger than all-electron PySCF's, by up to 0.6 eV, and some metals' were off by as large a share or more. A small shift whose initial- and final-state parts nearly cancel can be off by a larger one. A member with unlike atoms of an element gives the sort that its note names. Unless the quantity names an element, that atom can be of another element from one member to the next, as the one that binds comes first. Outside metals each face has its own zero, its vacuum level, so a change of binding energy between faces includes that of their potentials, and spectra wouldn't show it as it stands. Members can differ in their site and coverage, and their own records have the known errors."], "members": [{"member": "bare Ru(0001)", "note": "3d5/2 of surface Ru bonded to H and 9 Ru, and to Si of the species; its sort is unchecked against measurements", "r²SCAN": -0.37, "RPBE": -0.36, "PBEsol": -0.38}, {"member": "Ru(0001), with a quarter layer of O in hcp hollows (2×2)", "note": "3d5/2 of surface Ru bonded to 2 H and 9 Ru, and to Si of the species; its sort is unchecked against measurements", "r²SCAN": -0.2, "RPBE": -0.19, "PBEsol": -0.23}], "agreement": {"margin": 0.1, "all methods": {"on_each_member's_sign": {"agree": 2, "disagree": 0}, "on_each_pair's_order": {"agree": 1, "disagree": 0}}, "RPBE against r²SCAN": {"on_each_member's_sign": {"agree": 2, "disagree": 0}, "on_each_pair's_order": {"agree": 1, "disagree": 0}, "mean_difference": 0.01, "mean_absolute_difference_as_percent_of_the_mean_size": 3.5, "mean_absolute_difference_in_changes_between_members_as_percent_of_their_mean_size": 0.0}, "PBEsol against r²SCAN": {"on_each_member's_sign": {"agree": 2, "disagree": 0}, "on_each_pair's_order": {"agree": 1, "disagree": 0}, "mean_difference": -0.02, "mean_absolute_difference_as_percent_of_the_mean_size": 7.0, "mean_absolute_difference_in_changes_between_members_as_percent_of_their_mean_size": 11.8}}}]}